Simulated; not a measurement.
{"formula": "Hf3Ni2Zn9", "space_group": "Immm", "property": "electric field gradients and quadrupole couplings", "method": {"name": "r²SCAN", "program": "our DFT code", "known_error": "In our tests on 74 crystals, 83 quadrupole couplings of various elements lay typically 10% from the measured ones, and within 25% four times in five, though small ones can be far off."}, "notes": ["The gradients are for atoms at rest. Vzz is the tensor's principal value of largest size. A coupling is the size of eQVzz/h, for the isotope's tabulated quadrupole moment Q (Stone, IAEA, INDC(NDS)-0833, 2021). A site's number counts its element's sites in the structure's order.", "Spin–orbit coupling is left out, which can move the gradients at and beside Hf. In our tests it moved some heavy elements' by next to nothing, and Bi's in Bi₂Se₃ by over half.", "The gradient at Ni is less sure than the known error says. In our repeats of gradients over 0.3 × 10²¹ V/m² that passed our other checks, our DFT code's and VASP's sizes differed by over a quarter at 17 of 48 sites of Ni and 12 of 44 of Ir, against 4% of all others."], "caution": "Some of these results are doubtful; see the notes after them.", "structure": {"cell": {"a": 4.166, "b": 9.122, "c": 10.994}, "sites": [["Hf", "2a", 0, 0, 0], ["Hf", "4i", 0, 0, 0.2946], ["Ni", "4h", 0, 0.1491, 0.5], ["Zn", "2d", 0.5, 0, 0.5], ["Zn", "8l", 0, 0.2777, 0.1368], ["Zn", "8l", 0, 0.3659, 0.3618]], "relaxed_in": "r²SCAN", "starting_structure": "a calculated one from the Alexandria database"}, "values": {"sites": {"Hf1": {"Vzz_1e21_V_per_m2": -26.3, "asymmetry": 0.57, "isotope": "177Hf", "quadrupole_coupling_size_MHz": 2146, "highest_NQR_line_MHz": 444}, "Hf2": {"Vzz_1e21_V_per_m2": -25.4, "asymmetry": 0.05, "isotope": "177Hf", "quadrupole_coupling_size_MHz": 2073, "highest_NQR_line_MHz": 444}, "Ni": {"Vzz_1e21_V_per_m2": 2.68, "asymmetry": 0.42, "isotope": "61Ni", "quadrupole_coupling_size_MHz": 10.5, "highest_NQR_line_MHz": 5.41}, "Zn1": {"Vzz_1e21_V_per_m2": -5.52, "asymmetry": 0.53, "Vzz_axis": "along a", "isotope": "67Zn", "quadrupole_coupling_size_MHz": 16.3, "highest_NQR_line_MHz": 4.65}, "Zn2": {"Vzz_1e21_V_per_m2": 5.1, "asymmetry": 0.31, "Vzz_axis": "along c", "isotope": "67Zn", "quadrupole_coupling_size_MHz": 15.0, "highest_NQR_line_MHz": 4.43}, "Zn3": {"Vzz_1e21_V_per_m2": 3.7, "asymmetry": 0.68, "Vzz_axis": "towards a neighbouring Zn", "isotope": "67Zn", "quadrupole_coupling_size_MHz": 10.9, "highest_NQR_line_MHz": 3.04}}}, "ground_state": {"method": "r²SCAN", "program": "our DFT code", "energy_above_hull_meV_per_atom": 27, "magnetic_order": "none"}, "notes_on_the_results": {"notes": ["At Hf1, Hf2 and Ni, a coarser mesh of k-points may change the gradient by up to a quarter, or by 0.04 × 10²¹ V/m² where it is small."]}, "run_times": {"this_property": ["Our DFT code, r²SCAN single point with electric field gradients, 2 runs (14 atoms): 15 s (432 k-points) and 55 s (1,029 k-points) on 16 vCPUs."]}}